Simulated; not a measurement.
{"material": "amorphous Al₀.₈Ca₀.₂O₁.₄ on 4H-SiC", "family": "amorphous insulators on GaN and silicon carbide", "design": {"channel": "4H-SiC", "host": "Al", "guest": "Ca", "share": 0.2, "nitrogen": 0}, "what": "one periodic stack of amorphous Al₀.₈Ca₀.₂O₁.₄ and 4H-SiC(0001), with two interfaces", "formula": "Al36Ca9C120H24O75Si120", "method": "Quenched from the melt with the learned potential PET-MAD, and partly relaxed in r²SCAN with the channel's inner planes held. The barriers use this stack's line-up, HSE06 edges for the channel, and dielectric-dependent PBE0 edges for the vibrating glass. The channel is two mirrored halves, whose backs are capped with hydrogen and face each other across a gap.", "check_against_measurements": {"summary": "Barriers for holes were compared with 18 photoemission values from three groups, mostly of simple oxides on GaN. A change of insulator within one group's values was 0.63 eV off, against 1.03 eV for predicting no change, but among the metal oxides alone it was hardly better than predicting no change. Barriers for electrons failed the same check (1.6 eV off, no better than no change), and oxynitrides, the interface's own dipole and the other properties are unchecked.", "properties": {"barrier for holes": {"bar": "missed, with an error in a change of 0.63 eV, where 0.5 was allowed and predicting no change gives 1.03", "least_change_taken_as_resolved": "0.65 eV"}}, "failed": {"barrier for electrons": "an error in a change of 1.63 eV, against a bar of 0.50 and 1.60 for predicting no change"}}, "known_limit": "Against 12 measured cases on GaN and SiC, ten of this method's conduction edges were within about 0.8 eV, as often high as low. MgO's was about 3 eV too low, and that of an oxide of Al and Ti 1.5 eV too high. So a change in the barrier for electrons between insulators was no better than predicting none.", "caveats": ["By our own rule, a cell is partly crystallised if its cations' strongest Bragg peak is over half a perfect crystal's. Glassy ones have 0.15 to 0.4 of it, and some lie between.", "The hybrid's gaps of these glasses can miss those of real films by about 2 eV either way. Silica's is 9.9 eV against a measured 8.9 (Afanas'ev and Stesmans, 2000), and MgO's barriers on GaN are 2.3 eV for holes and 0.1 for electrons, against a measured 1.2 and 2.8 (Supardan and colleagues, 2019)."], "against_photoemission": "This very pair wasn't compared. In the check's Al₂O₃ on 4H-SiC, the insulator's conduction edge over the channel's valence edge is 0.82 eV below one group's measured value, and the barrier for holes is 0.71 eV above one group's measured value. This design may miss by another amount.", "quench_ps": 13.8, "partly_crystallised": false, "strongest_bragg_peak_of_the_cations": 0.243, "barriers_ev": {"electrons": 1.515, "holes": 2.326}, "r2scan_gap_at_one_k_point_ev": 2.802, "largest_force_left_ev_angstrom": 0.083, "structure_from_learned_potential": {"lattice_angstrom": [[9.228, 5.328, 0.0], [-9.228, 5.328, 0.0], [0.0, 0.0, 44.413]], "sites_fractional": [["Si", 0.9915, 0.4931, 0.6174], ["Si", 0.1692, 0.8341, 0.6171], ["Si", 0.0009, 0.9982, 0.6166], ["Si", 0.1649, 0.3317, 0.6166], ["Si", 0.3314, 0.6603, 0.619], ["Si", 0.3357, 0.1722, 0.615], ["Si", 0.4992, 0.5003, 0.6152], ["Si", 0.6665, 0.8338, 0.6165], ["Si", 0.5014, 0.0014, 0.6193], ["Si", 0.6671, 0.3377, 0.6164], ["Si", 0.8338, 0.668, 0.6174], ["Si", 0.837, 0.1663, 0.6171], ["C", 0.1649, 0.6633, 0.6049], ["C", 0.3366, 0.0024, 0.6033], ["C", 0.166, 0.1659, 0.6027], ["C", 0.3323, 0.499, 0.6023], ["C", 0.4971, 0.8327, 0.6048], ["C", 0.5012, 0.3354, 0.6016], ["C", 0.6672, 0.6678, 0.603], ["C", 0.8338, 0.9991, 0.6022], ["C", 0.6676, 0.1674, 0.6048], ["C", 0.8321, 0.502, 0.6021], ["C", 0.0016, 0.8324, 0.6032], ["C", 0.9995, 0.3324, 0.6026], ["Si", 0.1664, 0.6659, 0.5612], ["Si", 0.3344, 0.0003, 0.5604], ["Si", 0.1662, 0.1665, 0.5601], ["Si", 0.3328, 0.5001, 0.5601], ["Si", 0.4991, 0.8333, 0.561], ["Si", 0.5004, 0.3338, 0.5595], ["Si", 0.667, 0.6669, 0.5602], ["Si", 0.8335, 0.9999, 0.5601], ["Si", 0.6666, 0.1664, 0.5609], ["Si", 0.8333, 0.5006, 0.5601], ["Si", 0.0001, 0.833, 0.5604], ["Si", 0.9998, 0.3332, 0.5603], ["C", 0.1667, 0.5, 0.5463], ["C", 0.3333, 0.8333, 0.5463], ["C", 0.1667, 1.0, 0.5463], ["C", 0.3333, 0.3333, 0.5463], ["C", 0.5, 0.6667, 0.5463], ["C", 0.5, 0.1667, 0.5463], ["C", 0.6667, 0.5, 0.5463], ["C", 0.8333, 0.8333, 0.5463], ["C", 0.6667, 1.0, 0.5463], ["C", 0.8333, 0.3333, 0.5463], ["C", 0.0, 0.6667, 0.5463], ["C", 0.0, 0.1667, 0.5463], ["Si", 0.1667, 0.5, 0.5036], ["Si", 0.3333, 0.8333, 0.5036], ["Si", 0.1667, 1.0, 0.5036], ["Si", 0.3333, 0.3333, 0.5036], ["Si", 0.5, 0.6667, 0.5036], ["Si", 0.5, 0.1667, 0.5036], ["Si", 0.6667, 0.5, 0.5036], ["Si", 0.8333, 0.8333, 0.5036], ["Si", 0.6667, 1.0, 0.5036], ["Si", 0.8333, 0.3333, 0.5036], ["Si", 0.0, 0.6667, 0.5036], ["Si", 0.0, 0.1667, 0.5036], ["C", 0.1667, 0.6667, 0.4894], ["C", 0.3333, 0.0, 0.4894], ["C", 0.1667, 0.1667, 0.4894], ["C", 0.3333, 0.5, 0.4894], ["C", 0.5, 0.8333, 0.4894], ["C", 0.5, 0.3333, 0.4894], ["C", 0.6667, 0.6667, 0.4894], ["C", 0.8333, 0.0, 0.4894], ["C", 0.6667, 0.1667, 0.4894], ["C", 0.8333, 0.5, 0.4894], ["C", 0.0, 0.8333, 0.4894], ["C", 0.0, 0.3333, 0.4894], ["Si", 0.1667, 0.6667, 0.4469], ["Si", 0.3333, 0.0, 0.4469], ["Si", 0.1667, 0.1667, 0.4469], ["Si", 0.3333, 0.5, 0.4469], ["Si", 0.5, 0.8333, 0.4469], ["Si", 0.5, 0.3333, 0.4469], ["Si", 0.6667, 0.6667, 0.4469], ["Si", 0.8333, 0.0, 0.4469], ["Si", 0.6667, 0.1667, 0.4469], ["Si", 0.8333, 0.5, 0.4469], ["Si", 0.0, 0.8333, 0.4469], ["Si", 0.0, 0.3333, 0.4469], ["C", 1.0, 0.5, 0.4329], ["C", 0.1667, 0.8333, 0.4329], ["C", 0.0, 0.0, 0.4329], ["C", 0.1667, 0.3333, 0.4329], ["C", 0.3333, 0.6667, 0.4329], ["C", 0.3333, 0.1667, 0.4329], ["C", 0.5, 0.5, 0.4329], ["C", 0.6667, 0.8333, 0.4329], ["C", 0.5, 1.0, 0.4329], ["C", 0.6667, 0.3333, 0.4329], ["C", 0.8333, 0.6667, 0.4329], ["C", 0.8333, 0.1667, 0.4329], ["Si", 1.0, 0.5, 0.3903], ["Si", 0.1667, 0.8333, 0.3903], ["Si", 0.0, 0.0, 0.3903], ["Si", 0.1667, 0.3333, 0.3903], ["Si", 0.3333, 0.6667, 0.3903], ["Si", 0.3333, 0.1667, 0.3903], ["Si", 0.5, 0.5, 0.3903], ["Si", 0.6667, 0.8333, 0.3903], ["Si", 0.5, 1.0, 0.3903], ["Si", 0.6667, 0.3333, 0.3903], ["Si", 0.8333, 0.6667, 0.3903], ["Si", 0.8333, 0.1667, 0.3903], ["C", 0.1667, 0.6667, 0.3761], ["C", 0.3333, 0.0, 0.3761], ["C", 0.1667, 0.1667, 0.3761], ["C", 0.3333, 0.5, 0.3761], ["C", 0.5, 0.8333, 0.3761], ["C", 0.5, 0.3333, 0.3761], ["C", 0.6667, 0.6667, 0.3761], ["C", 0.8333, 0.0, 0.3761], ["C", 0.6667, 0.1667, 0.3761], ["C", 0.8333, 0.5, 0.3761], ["C", 0.0, 0.8333, 0.3761], ["C", 0.0, 0.3333, 0.3761], ["H", 0.1667, 0.6667, 0.352], ["H", 0.3333, 0.0, 0.352], ["H", 0.1667, 0.1667, 0.352], ["H", 0.3333, 0.5, 0.352], ["H", 0.5, 0.8333, 0.352], ["H", 0.5, 0.3333, 0.352], ["H", 0.6667, 0.6667, 0.352], ["H", 0.8333, 0.0, 0.352], ["H", 0.6667, 0.1667, 0.352], ["H", 0.8333, 0.5, 0.352], ["H", 0.0, 0.8333, 0.352], ["H", 0.0, 0.3333, 0.352], ["Si", 0.9985, 0.5019, 0.999], ["Si", 0.1607, 0.8338, 0.9988], ["Si", 0.9994, 0.0029, 0.0009], ["Si", 0.1704, 0.3399, 0.9981], ["Si", 0.331, 0.6718, 0.0013], ["Si", 0.3337, 0.1702, 0.9985], ["Si", 0.4986, 0.5092, 0.0017], ["Si", 0.6662, 0.8375, 0.0012], ["Si", 0.4985, 0.0052, 0.9983], ["Si", 0.6693, 0.3374, 0.0011], ["Si", 0.832, 0.6708, 0.0014], ["Si", 0.833, 0.1658, 0.9994], ["C", 0.163, 0.6693, 0.0139], ["C", 0.3305, 0.0014, 0.013], ["C", 0.1674, 0.1706, 0.0127], ["C", 0.3313, 0.504, 0.0153], ["C", 0.5001, 0.8396, 0.0136], ["C", 0.5004, 0.3383, 0.0132], ["C", 0.6667, 0.6711, 0.0152], ["C", 0.8335, 0.0018, 0.015], ["C", 0.6666, 0.1691, 0.0138], ["C", 0.8333, 0.5038, 0.0142], ["C", 0.9986, 0.8364, 0.0147], ["C", 0.0005, 0.3352, 0.0127], ["Si", 0.1656, 0.6669, 0.0565], ["Si", 0.3328, 1.0, 0.056], ["Si", 0.167, 0.1675, 0.0561], ["Si", 0.3324, 0.5003, 0.0571], ["Si", 0.5002, 0.8351, 0.0566], ["Si", 0.4997, 0.3337, 0.0565], ["Si", 0.6666, 0.6675, 0.0574], ["Si", 0.8334, 0.0003, 0.0571], ["Si", 0.6666, 0.1669, 0.0565], ["Si", 0.8334, 0.5006, 0.0569], ["Si", 0.0, 0.834, 0.057], ["Si", 0.0004, 0.3338, 0.0559], ["C", 0.1667, 0.5, 0.0707], ["C", 0.3333, 0.8333, 0.0707], ["C", 0.1667, 1.0, 0.0707], ["C", 0.3333, 0.3333, 0.0707], ["C", 0.5, 0.6667, 0.0707], ["C", 0.5, 0.1667, 0.0707], ["C", 0.6667, 0.5, 0.0707], ["C", 0.8333, 0.8333, 0.0707], ["C", 0.6667, 1.0, 0.0707], ["C", 0.8333, 0.3333, 0.0707], ["C", 0.0, 0.6667, 0.0707], ["C", 0.0, 0.1667, 0.0707], ["Si", 0.1667, 0.5, 0.1134], ["Si", 0.3333, 0.8333, 0.1134], ["Si", 0.1667, 1.0, 0.1134], ["Si", 0.3333, 0.3333, 0.1134], ["Si", 0.5, 0.6667, 0.1134], ["Si", 0.5, 0.1667, 0.1134], ["Si", 0.6667, 0.5, 0.1134], ["Si", 0.8333, 0.8333, 0.1134], ["Si", 0.6667, 1.0, 0.1134], ["Si", 0.8333, 0.3333, 0.1134], ["Si", 0.0, 0.6667, 0.1134], ["Si", 0.0, 0.1667, 0.1134], ["C", 0.1667, 0.6667, 0.1276], ["C", 0.3333, 0.0, 0.1276], ["C", 0.1667, 0.1667, 0.1276], ["C", 0.3333, 0.5, 0.1276], ["C", 0.5, 0.8333, 0.1276], ["C", 0.5, 0.3333, 0.1276], ["C", 0.6667, 0.6667, 0.1276], ["C", 0.8333, 0.0, 0.1276], ["C", 0.6667, 0.1667, 0.1276], ["C", 0.8333, 0.5, 0.1276], ["C", 0.0, 0.8333, 0.1276], ["C", 0.0, 0.3333, 0.1276], ["Si", 0.1667, 0.6667, 0.1701], ["Si", 0.3333, 0.0, 0.1701], ["Si", 0.1667, 0.1667, 0.1701], ["Si", 0.3333, 0.5, 0.1701], ["Si", 0.5, 0.8333, 0.1701], ["Si", 0.5, 0.3333, 0.1701], ["Si", 0.6667, 0.6667, 0.1701], ["Si", 0.8333, 0.0, 0.1701], ["Si", 0.6667, 0.1667, 0.1701], ["Si", 0.8333, 0.5, 0.1701], ["Si", 0.0, 0.8333, 0.1701], ["Si", 0.0, 0.3333, 0.1701], ["C", 1.0, 0.5, 0.1841], ["C", 0.1667, 0.8333, 0.1841], ["C", 0.0, 0.0, 0.1841], ["C", 0.1667, 0.3333, 0.1841], ["C", 0.3333, 0.6667, 0.1841], ["C", 0.3333, 0.1667, 0.1841], ["C", 0.5, 0.5, 0.1841], ["C", 0.6667, 0.8333, 0.1841], ["C", 0.5, 1.0, 0.1841], ["C", 0.6667, 0.3333, 0.1841], ["C", 0.8333, 0.6667, 0.1841], ["C", 0.8333, 0.1667, 0.1841], ["Si", 1.0, 0.5, 0.2268], ["Si", 0.1667, 0.8333, 0.2268], ["Si", 0.0, 0.0, 0.2268], ["Si", 0.1667, 0.3333, 0.2268], ["Si", 0.3333, 0.6667, 0.2268], ["Si", 0.3333, 0.1667, 0.2268], ["Si", 0.5, 0.5, 0.2268], ["Si", 0.6667, 0.8333, 0.2268], ["Si", 0.5, 1.0, 0.2268], ["Si", 0.6667, 0.3333, 0.2268], ["Si", 0.8333, 0.6667, 0.2268], ["Si", 0.8333, 0.1667, 0.2268], ["C", 0.1667, 0.6667, 0.241], ["C", 0.3333, 0.0, 0.241], ["C", 0.1667, 0.1667, 0.241], ["C", 0.3333, 0.5, 0.241], ["C", 0.5, 0.8333, 0.241], ["C", 0.5, 0.3333, 0.241], ["C", 0.6667, 0.6667, 0.241], ["C", 0.8333, 0.0, 0.241], ["C", 0.6667, 0.1667, 0.241], ["C", 0.8333, 0.5, 0.241], ["C", 0.0, 0.8333, 0.241], ["C", 0.0, 0.3333, 0.241], ["H", 0.1667, 0.6667, 0.2651], ["H", 0.3333, 0.0, 0.2651], ["H", 0.1667, 0.1667, 0.2651], ["H", 0.3333, 0.5, 0.2651], ["H", 0.5, 0.8333, 0.2651], ["H", 0.5, 0.3333, 0.2651], ["H", 0.6667, 0.6667, 0.2651], ["H", 0.8333, 0.0, 0.2651], ["H", 0.6667, 0.1667, 0.2651], ["H", 0.8333, 0.5, 0.2651], ["H", 0.0, 0.8333, 0.2651], ["H", 0.0, 0.3333, 0.2651], ["Al", 0.4197, 0.72, 0.8119], ["Al", 0.7597, 0.5788, 0.8438], ["O", 0.7359, 0.13, 0.8569], ["O", 0.5559, 0.5396, 0.7529], ["O", 0.4887, 0.49, 0.6524], ["O", 0.9883, 0.9924, 0.963], ["O", 0.4566, 0.9694, 0.8901], ["O", 0.8258, 0.9185, 0.7042], ["O", 0.1989, 0.3596, 0.9616], ["O", 0.778, 0.4681, 0.7567], ["O", 0.6725, 0.33, 0.9628], ["Al", 0.505, 0.1808, 0.9465], ["O", 0.9822, 0.0348, 0.86], ["Al", 0.0924, 0.0169, 0.8317], ["O", 0.7542, 0.1264, 0.7086], ["O", 0.5016, 0.5449, 0.9653], ["Al", 0.9429, 0.4762, 0.8816], ["O", 0.8443, 0.1521, 0.6538], ["O", 0.9791, 0.5999, 0.7007], ["O", 0.9694, 0.9566, 0.8014], ["O", 0.0814, 0.6561, 0.8844], ["O", 0.8683, 0.3223, 0.9088], ["Al", 0.8805, 0.6457, 0.7738], ["O", 0.6713, 0.472, 0.7007], ["O", 0.8213, 0.8292, 0.9221], ["Al", 0.4498, 0.1228, 0.8789], ["O", 0.6567, 0.8495, 0.8741], ["Al", 0.8342, 0.8897, 0.8825], ["Ca", 0.9962, 0.8262, 0.6963], ["O", 0.2519, 0.5889, 0.828], ["Ca", 0.8196, 0.0573, 0.808], ["Al", 0.3379, 0.2384, 0.7795], ["Al", 0.8077, 0.0256, 0.7329], ["O", 0.953, 0.467, 0.6531], ["O", 0.4847, 0.1766, 0.6968], ["Al", 0.713, 0.2678, 0.8356], ["O", 0.2239, 0.0566, 0.7597], ["O", 0.9982, 0.5931, 0.7892], ["Al", 0.3621, 0.0742, 0.7325], ["Ca", 0.1517, 0.1616, 0.9006], ["O", 0.2324, 0.9612, 0.7049], ["O", 0.497, 0.0234, 0.9614], ["O", 0.5788, 0.5625, 0.9138], ["O", 0.856, 0.7358, 0.8664], ["O", 0.0558, 0.282, 0.8066], ["O", 0.4055, 0.4116, 0.7011], ["Al", 0.3075, 0.4668, 0.6742], ["O", 0.2517, 0.1555, 0.8148], ["O", 0.3314, 0.6376, 0.656], ["O", 0.664, 0.3575, 0.6533], ["O", 0.0171, 0.3614, 0.8645], ["Al", 0.8892, 0.4088, 0.7764], ["O", 0.1664, 0.3332, 0.6531], ["Al", 0.6286, 0.4455, 0.8988], ["O", 0.1895, 0.8555, 0.6538], ["Al", 0.369, 0.4969, 0.7331], ["Al", 0.8347, 0.4093, 0.9386], ["O", 0.9821, 0.3582, 0.7511], ["O", 0.4608, 0.963, 0.7268], ["Ca", 0.6305, 0.6796, 0.6931], ["Al", 0.989, 0.8387, 0.9425], ["O", 0.8102, 0.5127, 0.9103], ["O", 0.2878, 0.372, 0.8538], ["O", 0.5328, 0.2052, 0.8445], ["Al", 0.3263, 0.0245, 0.6709], ["O", 0.2673, 0.353, 0.7605], ["Ca", 0.1938, 0.7591, 0.8127], ["O", 0.1323, 0.8242, 0.9623], ["O", 0.4631, 0.6954, 0.7239], ["O", 0.0869, 0.9041, 0.9085], ["O", 0.9432, 0.7969, 0.7501], ["O", 0.8327, 0.664, 0.6548], ["O", 0.9808, 0.4966, 0.9627], ["O", 0.5421, 0.6641, 0.8148], ["O", 0.7587, 0.615, 0.8045], ["O", 0.4772, 0.8806, 0.8316], ["Al", 0.0435, 0.7944, 0.8762], ["O", 0.4734, 0.3736, 0.8042], ["Al", 0.392, 0.2883, 0.8411], ["Ca", 0.2741, 0.765, 0.9211], ["O", 0.8226, 0.4509, 0.8502], ["Al", 0.8372, 0.9944, 0.6683], ["Al", 0.3348, 0.5267, 0.9459], ["O", 0.6776, 0.8383, 0.9636], ["Al", 0.883, 0.2032, 0.8838], ["O", 0.6772, 0.8437, 0.6534], ["Al", 0.58, 0.077, 0.6968], ["Al", 0.0812, 0.2875, 0.7679], ["Al", 0.5752, 0.5529, 0.7933], ["Al", 0.6143, 0.4179, 0.7392], ["O", 0.9895, 0.9902, 0.6535], ["O", 0.8268, 0.6808, 0.9639], ["O", 0.3689, 0.7628, 0.7773], ["Al", 0.6722, 0.6792, 0.9434], ["O", 0.8279, 0.1409, 0.9633], ["Ca", 0.9772, 0.3575, 0.6987], ["O", 0.3532, 0.18, 0.9617], ["O", 0.8893, 0.0759, 0.9075], ["O", 0.9818, 0.1043, 0.7512], ["Ca", 0.2298, 0.7034, 0.6979], ["Al", 0.5089, 0.3471, 0.677], ["Al", 0.573, 0.9486, 0.8644], ["O", 0.3517, 0.1845, 0.6524], ["O", 0.4728, 0.2462, 0.7512], ["Al", 0.033, 0.9728, 0.7652], ["O", 0.5404, 0.2524, 0.9095], ["O", 0.6799, 0.9402, 0.7608], ["Al", 0.8327, 0.5163, 0.6748], ["O", 0.1286, 0.8795, 0.8429], ["O", 0.2178, 0.4826, 0.7075], ["O", 0.4894, 0.0048, 0.6584], ["O", 0.3196, 0.5801, 0.9105], ["O", 0.3102, 0.1558, 0.8729], ["Al", 0.8328, 0.9962, 0.9439], ["Ca", 0.4619, 0.5972, 0.8723], ["Al", 0.1563, 0.4015, 0.8367], ["O", 0.5858, 0.4665, 0.8605], ["O", 0.3277, 0.6707, 0.9649], ["O", 0.7788, 0.2643, 0.8003], ["Al", 0.4975, 0.8396, 0.7493]]}, "structure_after_r2scan": {"lattice_angstrom": [[9.228, 5.328, 0.0], [-9.228, 5.328, 0.0], [0.0, 0.0, 44.413]], "sites_fractional": [["Si", 0.9913, 0.4911, 0.6171], ["Si", 0.1678, 0.8325, 0.6171], ["Si", 0.9984, 0.9966, 0.6174], ["Si", 0.164, 0.3298, 0.6168], ["Si", 0.331, 0.6581, 0.6192], ["Si", 0.335, 0.1693, 0.6154], ["Si", 0.4985, 0.4978, 0.6154], ["Si", 0.666, 0.8324, 0.617], ["Si", 0.5006, 0.9976, 0.6188], ["Si", 0.6669, 0.3351, 0.6161], ["Si", 0.8333, 0.6654, 0.6176], ["Si", 0.8369, 0.1645, 0.6169], ["C", 0.1646, 0.662, 0.605], ["C", 0.3359, 0.0002, 0.6033], ["C", 0.1654, 0.1637, 0.6032], ["C", 0.3318, 0.4968, 0.6023], ["C", 0.4967, 0.83, 0.6047], ["C", 0.5004, 0.333, 0.6017], ["C", 0.6666, 0.6661, 0.6034], ["C", 0.8325, 0.997, 0.6022], ["C", 0.667, 0.1651, 0.6046], ["C", 0.8317, 0.5, 0.602], ["C", 0.0003, 0.8313, 0.6034], ["C", 0.9996, 0.3308, 0.6024], ["Si", 0.1662, 0.6654, 0.5613], ["Si", 0.3342, 0.0, 0.5605], ["Si", 0.166, 0.166, 0.5604], ["Si", 0.3327, 0.4996, 0.5602], ["Si", 0.499, 0.8327, 0.5611], ["Si", 0.5001, 0.3334, 0.5597], ["Si", 0.667, 0.6668, 0.5605], ["Si", 0.8333, 0.9994, 0.5602], ["Si", 0.6665, 0.166, 0.5609], ["Si", 0.8331, 0.5003, 0.5601], ["Si", 0.9998, 0.8327, 0.5607], ["Si", 1.0, 0.3329, 0.5603], ["C", 0.1667, 0.5, 0.5463], ["C", 0.3333, 0.8333, 0.5463], ["C", 0.1667, 1.0, 0.5463], ["C", 0.3333, 0.3333, 0.5463], ["C", 0.5, 0.6667, 0.5463], ["C", 0.5, 0.1667, 0.5463], ["C", 0.6667, 0.5, 0.5463], ["C", 0.8333, 0.8333, 0.5463], ["C", 0.6667, 1.0, 0.5463], ["C", 0.8333, 0.3333, 0.5463], ["C", 0.0, 0.6667, 0.5463], ["C", 0.0, 0.1667, 0.5463], ["Si", 0.1667, 0.5, 0.5036], ["Si", 0.3333, 0.8333, 0.5036], ["Si", 0.1667, 1.0, 0.5036], ["Si", 0.3333, 0.3333, 0.5036], ["Si", 0.5, 0.6667, 0.5036], ["Si", 0.5, 0.1667, 0.5036], ["Si", 0.6667, 0.5, 0.5036], ["Si", 0.8333, 0.8333, 0.5036], ["Si", 0.6667, 1.0, 0.5036], ["Si", 0.8333, 0.3333, 0.5036], ["Si", 0.0, 0.6667, 0.5036], ["Si", 0.0, 0.1667, 0.5036], ["C", 0.1667, 0.6667, 0.4894], ["C", 0.3333, 0.0, 0.4894], ["C", 0.1667, 0.1667, 0.4894], ["C", 0.3333, 0.5, 0.4894], ["C", 0.5, 0.8333, 0.4894], ["C", 0.5, 0.3333, 0.4894], ["C", 0.6667, 0.6667, 0.4894], ["C", 0.8333, 0.0, 0.4894], ["C", 0.6667, 0.1667, 0.4894], ["C", 0.8333, 0.5, 0.4894], ["C", 0.0, 0.8333, 0.4894], ["C", 0.0, 0.3333, 0.4894], ["Si", 0.1667, 0.6667, 0.4469], ["Si", 0.3333, 0.0, 0.4469], ["Si", 0.1667, 0.1667, 0.4469], ["Si", 0.3333, 0.5, 0.4469], ["Si", 0.5, 0.8333, 0.4469], ["Si", 0.5, 0.3333, 0.4469], ["Si", 0.6667, 0.6667, 0.4469], ["Si", 0.8333, 0.0, 0.4469], ["Si", 0.6667, 0.1667, 0.4469], ["Si", 0.8333, 0.5, 0.4469], ["Si", 0.0, 0.8333, 0.4469], ["Si", 0.0, 0.3333, 0.4469], ["C", 1.0, 0.5, 0.4329], ["C", 0.1667, 0.8333, 0.4329], ["C", 0.0, 0.0, 0.4329], ["C", 0.1667, 0.3333, 0.4329], ["C", 0.3333, 0.6667, 0.4329], ["C", 0.3333, 0.1667, 0.4329], ["C", 0.5, 0.5, 0.4329], ["C", 0.6667, 0.8333, 0.4329], ["C", 0.5, 1.0, 0.4329], ["C", 0.6667, 0.3333, 0.4329], ["C", 0.8333, 0.6667, 0.4329], ["C", 0.8333, 0.1667, 0.4329], ["Si", 1.0, 0.5, 0.3903], ["Si", 0.1667, 0.8333, 0.3903], ["Si", 0.0, 0.0, 0.3903], ["Si", 0.1667, 0.3333, 0.3903], ["Si", 0.3333, 0.6667, 0.3903], ["Si", 0.3333, 0.1667, 0.3903], ["Si", 0.5, 0.5, 0.3903], ["Si", 0.6667, 0.8333, 0.3903], ["Si", 0.5, 1.0, 0.3903], ["Si", 0.6667, 0.3333, 0.3903], ["Si", 0.8333, 0.6667, 0.3903], ["Si", 0.8333, 0.1667, 0.3903], ["C", 0.1667, 0.6667, 0.3761], ["C", 0.3333, 0.0, 0.3761], ["C", 0.1667, 0.1667, 0.3761], ["C", 0.3333, 0.5, 0.3761], ["C", 0.5, 0.8333, 0.3761], ["C", 0.5, 0.3333, 0.3761], ["C", 0.6667, 0.6667, 0.3761], ["C", 0.8333, 0.0, 0.3761], ["C", 0.6667, 0.1667, 0.3761], ["C", 0.8333, 0.5, 0.3761], ["C", 0.0, 0.8333, 0.3761], ["C", 0.0, 0.3333, 0.3761], ["H", 0.1667, 0.6667, 0.352], ["H", 0.3333, 0.0, 0.352], ["H", 0.1667, 0.1667, 0.352], ["H", 0.3333, 0.5, 0.352], ["H", 0.5, 0.8333, 0.352], ["H", 0.5, 0.3333, 0.352], ["H", 0.6667, 0.6667, 0.352], ["H", 0.8333, 0.0, 0.352], ["H", 0.6667, 0.1667, 0.352], ["H", 0.8333, 0.5, 0.352], ["H", 0.0, 0.8333, 0.352], ["H", 0.0, 0.3333, 0.352], ["Si", 0.9996, 0.5, 0.9991], ["Si", 0.1619, 0.8323, 0.999], ["Si", 0.0006, 0.0008, 0.0009], ["Si", 0.1711, 0.3379, 0.9982], ["Si", 0.3316, 0.6698, 0.0011], ["Si", 0.3352, 0.169, 0.9983], ["Si", 0.4997, 0.5072, 0.0015], ["Si", 0.667, 0.8354, 0.0009], ["Si", 0.499, 0.0031, 0.9984], ["Si", 0.6707, 0.3356, 0.0011], ["Si", 0.833, 0.6687, 0.0015], ["Si", 0.834, 0.1636, 0.9992], ["C", 0.1642, 0.6676, 0.0139], ["C", 0.3313, 0.0, 0.0131], ["C", 0.1685, 0.169, 0.0126], ["C", 0.3325, 0.5025, 0.0152], ["C", 0.5008, 0.8374, 0.0134], ["C", 0.502, 0.3372, 0.0131], ["C", 0.6676, 0.6695, 0.0151], ["C", 0.8342, 0.9999, 0.0148], ["C", 0.6678, 0.1674, 0.0137], ["C", 0.8343, 0.5021, 0.0142], ["C", 0.9994, 0.8346, 0.0148], ["C", 0.001, 0.3333, 0.0127], ["Si", 0.1659, 0.6667, 0.0564], ["Si", 0.3327, 0.9996, 0.0559], ["Si", 0.1672, 0.1672, 0.056], ["Si", 0.3326, 0.5, 0.057], ["Si", 0.5002, 0.8346, 0.0564], ["Si", 0.5001, 0.3338, 0.0563], ["Si", 0.6669, 0.6673, 0.0572], ["Si", 0.8335, 0.9999, 0.0569], ["Si", 0.6668, 0.1664, 0.0564], ["Si", 0.8335, 0.5002, 0.0568], ["Si", 0.0, 0.8336, 0.0569], ["Si", 0.0005, 0.3333, 0.0558], ["C", 0.1667, 0.5, 0.0707], ["C", 0.3333, 0.8333, 0.0707], ["C", 0.1667, 1.0, 0.0707], ["C", 0.3333, 0.3333, 0.0707], ["C", 0.5, 0.6667, 0.0707], ["C", 0.5, 0.1667, 0.0707], ["C", 0.6667, 0.5, 0.0707], ["C", 0.8333, 0.8333, 0.0707], ["C", 0.6667, 1.0, 0.0707], ["C", 0.8333, 0.3333, 0.0707], ["C", 0.0, 0.6667, 0.0707], ["C", 0.0, 0.1667, 0.0707], ["Si", 0.1667, 0.5, 0.1134], ["Si", 0.3333, 0.8333, 0.1134], ["Si", 0.1667, 1.0, 0.1134], ["Si", 0.3333, 0.3333, 0.1134], ["Si", 0.5, 0.6667, 0.1134], ["Si", 0.5, 0.1667, 0.1134], ["Si", 0.6667, 0.5, 0.1134], ["Si", 0.8333, 0.8333, 0.1134], ["Si", 0.6667, 1.0, 0.1134], ["Si", 0.8333, 0.3333, 0.1134], ["Si", 0.0, 0.6667, 0.1134], ["Si", 0.0, 0.1667, 0.1134], ["C", 0.1667, 0.6667, 0.1276], ["C", 0.3333, 0.0, 0.1276], ["C", 0.1667, 0.1667, 0.1276], ["C", 0.3333, 0.5, 0.1276], ["C", 0.5, 0.8333, 0.1276], ["C", 0.5, 0.3333, 0.1276], ["C", 0.6667, 0.6667, 0.1276], ["C", 0.8333, 0.0, 0.1276], ["C", 0.6667, 0.1667, 0.1276], ["C", 0.8333, 0.5, 0.1276], ["C", 0.0, 0.8333, 0.1276], ["C", 0.0, 0.3333, 0.1276], ["Si", 0.1667, 0.6667, 0.1701], ["Si", 0.3333, 0.0, 0.1701], ["Si", 0.1667, 0.1667, 0.1701], ["Si", 0.3333, 0.5, 0.1701], ["Si", 0.5, 0.8333, 0.1701], ["Si", 0.5, 0.3333, 0.1701], ["Si", 0.6667, 0.6667, 0.1701], ["Si", 0.8333, 0.0, 0.1701], ["Si", 0.6667, 0.1667, 0.1701], ["Si", 0.8333, 0.5, 0.1701], ["Si", 0.0, 0.8333, 0.1701], ["Si", 0.0, 0.3333, 0.1701], ["C", 1.0, 0.5, 0.1841], ["C", 0.1667, 0.8333, 0.1841], ["C", 0.0, 0.0, 0.1841], ["C", 0.1667, 0.3333, 0.1841], ["C", 0.3333, 0.6667, 0.1841], ["C", 0.3333, 0.1667, 0.1841], ["C", 0.5, 0.5, 0.1841], ["C", 0.6667, 0.8333, 0.1841], ["C", 0.5, 1.0, 0.1841], ["C", 0.6667, 0.3333, 0.1841], ["C", 0.8333, 0.6667, 0.1841], ["C", 0.8333, 0.1667, 0.1841], ["Si", 1.0, 0.5, 0.2268], ["Si", 0.1667, 0.8333, 0.2268], ["Si", 0.0, 0.0, 0.2268], ["Si", 0.1667, 0.3333, 0.2268], ["Si", 0.3333, 0.6667, 0.2268], ["Si", 0.3333, 0.1667, 0.2268], ["Si", 0.5, 0.5, 0.2268], ["Si", 0.6667, 0.8333, 0.2268], ["Si", 0.5, 1.0, 0.2268], ["Si", 0.6667, 0.3333, 0.2268], ["Si", 0.8333, 0.6667, 0.2268], ["Si", 0.8333, 0.1667, 0.2268], ["C", 0.1667, 0.6667, 0.241], ["C", 0.3333, 0.0, 0.241], ["C", 0.1667, 0.1667, 0.241], ["C", 0.3333, 0.5, 0.241], ["C", 0.5, 0.8333, 0.241], ["C", 0.5, 0.3333, 0.241], ["C", 0.6667, 0.6667, 0.241], ["C", 0.8333, 0.0, 0.241], ["C", 0.6667, 0.1667, 0.241], ["C", 0.8333, 0.5, 0.241], ["C", 0.0, 0.8333, 0.241], ["C", 0.0, 0.3333, 0.241], ["H", 0.1667, 0.6667, 0.2651], ["H", 0.3333, 0.0, 0.2651], ["H", 0.1667, 0.1667, 0.2651], ["H", 0.3333, 0.5, 0.2651], ["H", 0.5, 0.8333, 0.2651], ["H", 0.5, 0.3333, 0.2651], ["H", 0.6667, 0.6667, 0.2651], ["H", 0.8333, 0.0, 0.2651], ["H", 0.6667, 0.1667, 0.2651], ["H", 0.8333, 0.5, 0.2651], ["H", 0.0, 0.8333, 0.2651], ["H", 0.0, 0.3333, 0.2651], ["Al", 0.428, 0.7101, 0.8115], ["Al", 0.765, 0.5692, 0.8434], ["O", 0.7408, 0.1215, 0.857], ["O", 0.561, 0.5279, 0.7526], ["O", 0.4878, 0.4857, 0.6526], ["O", 0.9897, 0.9878, 0.9631], ["O", 0.4654, 0.9637, 0.8903], ["O", 0.8294, 0.9006, 0.7045], ["O", 0.1999, 0.3573, 0.9618], ["O", 0.7821, 0.4523, 0.756], ["O", 0.6758, 0.3268, 0.9626], ["Al", 0.5081, 0.1782, 0.9465], ["O", 0.9877, 0.024, 0.8592], ["Al", 0.0983, 0.0049, 0.8311], ["O", 0.7548, 0.0942, 0.7055], ["O", 0.5035, 0.5432, 0.965], ["Al", 0.9491, 0.4685, 0.8813], ["O", 0.8465, 0.152, 0.6534], ["O", 0.9825, 0.5946, 0.7004], ["O", 0.9756, 0.9464, 0.8009], ["O", 0.088, 0.6478, 0.8837], ["O", 0.8751, 0.3171, 0.9088], ["Al", 0.8886, 0.6297, 0.7729], ["O", 0.6743, 0.4638, 0.7006], ["O", 0.8253, 0.8254, 0.922], ["Al", 0.459, 0.1169, 0.8789], ["O", 0.6634, 0.8419, 0.8741], ["Al", 0.8413, 0.882, 0.8822], ["Ca", 0.0024, 0.8224, 0.695], ["O", 0.263, 0.5745, 0.8278], ["Ca", 0.828, 0.045, 0.8085], ["Al", 0.3432, 0.2287, 0.7793], ["Al", 0.8125, 0.007, 0.7333], ["O", 0.9522, 0.4617, 0.6527], ["O", 0.4919, 0.1678, 0.6968], ["Al", 0.7192, 0.2584, 0.8349], ["O", 0.2309, 0.0467, 0.7598], ["O", 0.0051, 0.5738, 0.7878], ["Al", 0.369, 0.0649, 0.7328], ["Ca", 0.16, 0.164, 0.8981], ["O", 0.2397, 0.9524, 0.7053], ["O", 0.4977, 0.0203, 0.9615], ["O", 0.5849, 0.5576, 0.9135], ["O", 0.8601, 0.7262, 0.8661], ["O", 0.0614, 0.2719, 0.8054], ["O", 0.4058, 0.3982, 0.7008], ["Al", 0.3132, 0.4631, 0.674], ["O", 0.2579, 0.1446, 0.8146], ["O", 0.3314, 0.6333, 0.6561], ["O", 0.6642, 0.3535, 0.653], ["O", 0.0226, 0.3515, 0.8641], ["Al", 0.8923, 0.3902, 0.775], ["O", 0.1658, 0.3322, 0.6535], ["Al", 0.6352, 0.4411, 0.8987], ["O", 0.187, 0.8548, 0.6537], ["Al", 0.3745, 0.4866, 0.7328], ["Al", 0.8388, 0.4033, 0.9385], ["O", 0.9778, 0.3338, 0.749], ["O", 0.4673, 0.9535, 0.7269], ["Ca", 0.637, 0.6722, 0.6923], ["Al", 0.9918, 0.835, 0.9425], ["O", 0.8164, 0.5069, 0.9099], ["O", 0.2889, 0.3556, 0.8547], ["O", 0.5396, 0.1978, 0.8441], ["Al", 0.3295, 0.0186, 0.6709], ["O", 0.2712, 0.3416, 0.7599], ["Ca", 0.1953, 0.7386, 0.8137], ["O", 0.1349, 0.8227, 0.9624], ["O", 0.4701, 0.6856, 0.724], ["O", 0.0876, 0.894, 0.908], ["O", 0.953, 0.7835, 0.7501], ["O", 0.8324, 0.6584, 0.655], ["O", 0.9831, 0.4933, 0.9627], ["O", 0.5554, 0.6602, 0.8137], ["O", 0.7667, 0.601, 0.8039], ["O", 0.4778, 0.8653, 0.8324], ["Al", 0.0475, 0.7848, 0.876], ["O", 0.4766, 0.366, 0.8042], ["Al", 0.3977, 0.2764, 0.8409], ["Ca", 0.2789, 0.7609, 0.9214], ["O", 0.8288, 0.4414, 0.8498], ["Al", 0.8309, 0.9928, 0.6704], ["Al", 0.3361, 0.5227, 0.946], ["O", 0.6806, 0.836, 0.9632], ["Al", 0.8873, 0.1968, 0.8838], ["O", 0.6749, 0.8428, 0.654], ["Al", 0.5812, 0.0618, 0.6959], ["Al", 0.0841, 0.2726, 0.7666], ["Al", 0.5836, 0.544, 0.7928], ["Al", 0.6192, 0.4072, 0.7388], ["O", 0.9837, 0.9892, 0.6542], ["O", 0.8285, 0.6776, 0.9639], ["O", 0.3738, 0.7515, 0.7773], ["Al", 0.675, 0.676, 0.9431], ["O", 0.8304, 0.138, 0.963], ["Ca", 0.9866, 0.3463, 0.6952], ["O", 0.3575, 0.1793, 0.9617], ["O", 0.8981, 0.0721, 0.9072], ["O", 0.988, 0.0884, 0.7504], ["Ca", 0.231, 0.6952, 0.6989], ["Al", 0.511, 0.3385, 0.6769], ["Al", 0.5782, 0.9391, 0.8645], ["O", 0.3538, 0.1795, 0.6529], ["O", 0.4788, 0.2365, 0.7514], ["Al", 0.0403, 0.9591, 0.765], ["O", 0.5468, 0.248, 0.9094], ["O", 0.6849, 0.9297, 0.7613], ["Al", 0.8347, 0.5108, 0.6748], ["O", 0.1311, 0.8657, 0.8422], ["O", 0.2237, 0.4764, 0.7076], ["O", 0.4883, 0.9965, 0.6578], ["O", 0.3257, 0.5762, 0.9104], ["O", 0.3161, 0.1434, 0.8727], ["Al", 0.838, 0.9944, 0.9438], ["Ca", 0.4648, 0.588, 0.872], ["Al", 0.1611, 0.3876, 0.8362], ["O", 0.5915, 0.4586, 0.8604], ["O", 0.3279, 0.6664, 0.9647], ["O", 0.7826, 0.2495, 0.7998], ["Al", 0.5028, 0.829, 0.7493]]}, "definitions": "The barrier for holes is the channel's valence edge less the insulator's, and that for electrons is the insulator's conduction edge less the channel's. By our own rule, the glass's valence edge passes over one filled level for every 20 anions, which in oxides usually puts it 0.2 to 0.7 eV under the highest, and with nitrogen can put it further. Its conduction edge passes over up to as many empty levels that are spread over fewer than ten atoms.", "run_times": ["r²SCAN and HSE06 on the channel's crystal (8 atoms): 8 s on 16 vCPUs (Intel Xeon).", "melt, quench and vibrations of the glass with PET-MAD, 6 runs (120 atoms): 2,624 to 3,227 s each on 4 vCPUs (AMD EPYC).", "r²SCAN relaxation of the glass in the DFT code, 6 runs (120 atoms): 98 to 275 s each on 16 vCPUs (AMD EPYC).", "levels of the glass in the DFT code, once with HSE06 and twice with dielectric-dependent PBE0, 6 runs (120 atoms): 168 to 495 s each on 16 vCPUs (AMD EPYC, Intel Xeon).", "melt and quench of the insulator on the channel with PET-MAD, 10 runs (288 atoms): 1,172 to 2,865 s each on 16 vCPUs (AMD EPYC).", "r²SCAN relaxation of the stack in the DFT code, 10 runs (384 atoms): 182 to 597 s each on 16 vCPUs (Intel Xeon)."]}